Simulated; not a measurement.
{"formula": "C6H10N2S2", "space_group": "C2/c", "property": "refractive index and optical absorption", "method": {"name": "r²SCAN+rVV10 by independent particles, moved to HSE06's gap, without excitons, local fields, phonons or spin–orbit coupling", "program": "dft", "known_error": "In our tests on three crystals of molecules or rare-gas atoms the refractive index was 6 to 9% too high, partly because their relaxed cells are denser than the measured ones."}, "notes": ["Local fields, which are strong in a molecule or a molecular ion, would lower the index most along its bonds, and can halve the birefringence.", "The onsets rest on HSE06's gap, which is too narrow in such crystals, and leave out excitons, which lower a real edge and so take back much of that error, or reverse it. In our two tests, that gap lay 0.3 and 0.4 eV above the measured edge of absorption.", "Coordinates of k are in the reciprocal axes of the conventional cell."], "caution": "The crystal's structure or ground state is in some doubt; see the notes after the results.", "structure": {"cell": {"a": 10.379, "b": 7.323, "c": 10.208, "beta": 96.51}, "sites": [["C", "8f", 0.0451, 0.1325, 0.1964], ["C", "8f", 0.072, 0.1902, 0.747], ["C", "8f", 0.2061, 0.0431, 0.5914], ["H", "8f", 0.0988, 0.3075, 0.6901], ["H", "8f", 0.1245, 0.1972, 0.8461], ["H", "8f", 0.1674, 0.1241, 0.5058], ["H", "8f", 0.2103, 0.3869, 0.3565], ["H", "8f", 0.2648, 0.4096, 0.9409], ["N", "8f", 0.1071, 0.0237, 0.6799], ["S", "8f", 0.0593, 0.3207, 0.1061]], "relaxed_in": "r²SCAN+rVV10", "starting_structure": "a measured one from the Crystallography Open Database"}, "values": {"refractive_index_at_long_wavelengths": 1.88, "electronic_permittivity": 3.54, "refractive_index_at_589_nm": 1.97, "refractive_index_at_589_nm_by_polarisation": {"at 31° from a": 1.73, "at 25° from c": 1.92, "along b": 2.24}, "birefringence_at_long_wavelengths": 0.394, "birefringence_at_589_nm": 0.51, "abbe_number": 9.7, "onset_of_direct_absorption_at_1_per_μm_eV": 2.85, "onset_above_band_gap_eV": 0.1, "onset_of_direct_absorption_at_10_per_μm_eV": 3.4, "direct_absorption_at_589_nm_per_μm": 0, "efficiency_of_an_ideal_solar_cell_0.5_μm_thick_by_direct_absorption_percent": 5.3}, "ground_state": {"method": "r²SCAN+rVV10", "program": "dft", "energy_above_hull_meV_per_atom": 181, "magnetic_order": "none"}, "notes_on_the_results": {"notes": ["Every transition is moved up by 0.84 eV, which makes the least direct gap 2.85 eV, as in HSE06. The band gap in HSE06 is 2.75 eV, and without phonons nothing is absorbed between the two.", "The transition across r²SCAN+rVV10's least direct gap, at a point near k = (0, 0.16, 0), is weak: its Kane energy 2|p|²/m is 0.02 eV, as a mean over polarisations. The first transition at that point whose mean Kane energy is 1 eV or more lies 1.06 eV higher.", "Some polarisation reaches 1 per μm at 2.85 eV, and at 2.97 eV all of them do, a spread of 0.12 eV. The first polarisation lies along b and the last nearly perpendicular to the bc plane, 90° apart.", "Up to 10 eV, the mean ε₂, smoothed by 0.1 eV, has 5 peaks, of which the lowest in energy and the most prominent are 0.57 at 3.0 eV, 3.1 at 3.8 eV, 5.2 at 5.9 eV and 2.6 at 8.9 eV.", "Sunlight (AM1.5G) offers 3.5 mA/cm² above the band gap of 2.75 eV, of which a film 500 nm thick on a mirror, with no reflection at its front, absorbs 2.4 by direct transitions. With only the radiative loss of a perfect absorber with that gap, a film's efficiency would be 5.3%.", "The remaining notes are on the crystal's structure and ground state.", "Its volume ends 6% smaller than in the measured structure from which it began. The calculation leaves out thermal and zero-point expansion.", "In our tests on crystals of molecules, so narrow a gap in r²SCAN+rVV10 was typically 25 to 40% narrower than HSE06's, which may itself be too narrow."]}, "run_times": {"this_property": ["HSE06 single point with band energies (40 atoms, 30 k-points, bands at 8 k-points): 29 s on 16 vCPUs (Intel Xeon).", "r²SCAN+rVV10 single point with independent-particle optics (40 atoms, 48 k-points, 151 bands, k·p interpolation between the k-points): 17 s on 16 vCPUs (AMD EPYC).", "r²SCAN+rVV10 single point with independent-particle optics (40 atoms, 48 k-points, 1 k-point for the optics, 52 empty bands): 15 s on 16 vCPUs (Intel Xeon).", "Together these used 16 vCPU-minutes."]}}